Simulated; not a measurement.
{"formula": "SrCu2O3", "space_group": "Cmmm", "property": "a calculation that gave no result", "of": {"calculation": "a search for hops corrected by DFT", "settings": {"ion": "O", "by": "interstitial", "directions": 1}}, "method": {"name": "a search for hops corrected by DFT, for the crystal as relaxed in r²SCAN", "program": "UPET 0.3.1, and the DFT code"}, "notes": ["The remaining notes are on the crystal's structure and ground state.", "The measured crystal that matches it was made under high pressure, and may be only metastable at normal pressure.", "r²SCAN can choose the wrong magnetic order, or give one to a crystal that really has none."], "caution": "Some of these results are doubtful; see the notes after them.", "structure": {"cell": {"a": 3.92, "b": 11.526, "c": 3.504}, "sites": [["Sr", "2a", 0, 0, 0], ["Cu", "4j", 0, 0.3347, 0.5], ["O", "2c", 0.5, 0, 0.5], ["O", "4j", 0, 0.1703, 0.5]], "relaxed_in": "r²SCAN", "starting_structure": "a calculated one from the Materials Project"}, "ground_state": {"method": "r²SCAN", "program": "dft", "energy_above_hull_meV_per_atom": 8, "magnetic_order": "antiferromagnetic"}, "notes_on_the_results": {"notes": ["Those differ slightly, which adds to the error of any difference between the runs, and can by itself fail a check.", "No barrier is given for interstitial O, since one candidate hop's saddle wasn't reached or wasn't sought, and the learned potential's rough energy halfway along it, 0.37 eV in this supercell, leaves open that this hop gives a lower path, once 0.05 eV is allowed for that energy's error. The search ran in the learned potential PET-OMat, in a supercell of 96 atoms that repeats every 10.5 Å, with the crystal's lattice held. The interstitial is made by adding O²⁻, against a uniform background charge. As the potential relaxes it, without DFT, the interstitial can rest in several forms. Form A is at (0.00, 0.35, 0.00), with 2 Cu at 1.86 Å, 2 Sr at 2.46 Å and 8 O at 2.66 to 2.88 Å. Form B, which is 0.74 eV higher, is at (0.00, 0.48, 0.30), with 1 Cu at 1.85 Å and 1 O at 1.47 Å. Form C, which is 0.74 eV higher, is at (0.50, 0.02, 0.30), with 1 Cu at 1.85 Å and 1 O at 1.47 Å. Energies are counted from the interstitial's lowest form, and the potential's values, with the same correction for the cell's size, are in brackets. Those values, all of the potential's other figures below and the lengths of the hops come from structures that the potential relaxed and DFT didn't. The interstitial's hop calculated in r²SCAN is one from form A to form A, of 3.08 Å in the ab plane, with its saddle at 0.42 eV (0.61). The potential's own energies, on structures that it relaxed and DFT didn't, give 0.61 eV. Taken as they stand, DFT's give a path along a at 0.42 eV, which includes −0.01 eV for the cell's size, from structures that the potential relaxed and DFT didn't. That figure is at best an upper limit, and doesn't count as a value. In the supercell the potential has 0.63 eV for the saddle that limits its own easiest path, and on the same structures, with no atom moved, a second potential, MACE-MPA-0, has 0.71 eV.", "The remaining notes are on the crystal's structure and ground state.", "The crystal's relaxation began in space group Pmmn with 12 atoms in the primitive cell, and ended within 0.03 Å of the higher symmetry of space group Cmmm.", "Without a U, the gap in r²SCAN of a compound with moments on an open d shell can be several times too narrow."]}, "run_times": {"this_calculation": ["The learned potential PET-OMat, relaxations and nudged elastic bands for an interstitial's hops, then single points of the smaller cell in MACE-MPA-0 (97 atoms, at least 13 paths, minima and saddles relaxed again with 289 atoms): 4.0 h on 16 vCPUs (AMD EPYC).", "The learned potential PET-OMat, finite-difference Hessian to precondition DFT's steps, 2 runs (97 atoms): 98 to 99 s each on 4 vCPUs (AMD EPYC).", "r²SCAN single point (97 atoms, 1 k-point, spin-polarised, charged cell): 2.8 min on 16 vCPUs (AMD EPYC).", "r²SCAN single point, 5 runs (97 atoms, 1 k-point, spin-polarised, charged cell): 23 to 26 s each on 16 vCPUs (AMD EPYC), summing to 2.0 min.", "Together these used 66 vCPU-hours."]}}